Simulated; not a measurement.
{"formula": "VZn", "space_group": "P4/mmm", "property": "orbital make-up of the electronic states", "method": {"name": "r²SCAN, with Löwdin's projections of the states", "program": "our DFT code", "known_error": "In our tests on 61 crystals, our DFT code and VASP agreed within 0.05 eV on a centre and 1 point on a share nine times in ten, but another choice of orbitals often changes a share by 10 to 60% of itself, and typically moves a centre by 0.1 eV, or by 0.3 for an early metal's d and 0.7 for a metal's p."}, "notes": ["Our DFT code projects the states on free atoms' orbitals, made orthogonal by Löwdin's method, and our own script averages over energy, so counts and shares are approximate.", "A shell's centre is the mean energy of the middle 80% of its filled states, over all its element's atoms, and its marks are the means around their 10% and 90% points. Its count includes its share of the bonds, so a formally empty shell has one too.", "In our tests against measurement (in arXiv:1505.05245 and arXiv:2007.11150), r²SCAN put the d states of Zn and Cd 1.6 to 3.2 eV too high.", "Energies are from the Fermi level, and states are counted down to −17 eV. A shell may have gaps between its marks, so its centre is a mean and needn't be a level. Weight in a distant band can pull a mark far out, and the centre too.", "Densities of states are of both spins, and are converged to about 5%, except beside narrow peaks and in dips. Those at the Fermi level are averaged over about 0.1 eV, so beside a steep edge they take in its tail.", "The rest of the states lies in shells that aren't named, such as most elements' outer s, or in no orbital, as between the atoms. Most metals' empty p shells aren't projected on, so their neighbours' counts and shares take in part of that weight.", "The remaining notes are on the crystal's structure and ground state.", "r²SCAN can give a metal moments that are too large, or that the real one lacks, and can choose the wrong order.", "r²SCAN's large moments on V made several metals' volumes over 5% too large in our tests."], "structure": {"cell": {"a": 2.596, "c": 4.102}, "sites": [["V", "1a", 0, 0, 0], ["Zn", "1d", 0.5, 0.5, 0.5]], "relaxed_in": "r²SCAN", "starting_structure": "a calculated one, made by putting other elements into a structure from the Materials Project or the Crystallography Open Database and relaxing it with the learned potential PET-OMat"}, "values": {"filled_shells": {"V 3d": {"electrons_per_atom": 4.2, "centre_eV": -1.36, "lower_mark_eV": -3.5, "upper_mark_eV": -0.4}, "Zn 3d": {"electrons_per_atom": 9.9, "centre_eV": -7.18, "lower_mark_eV": -7.7, "upper_mark_eV": -6.7}}, "states_at_the_fermi_level_per_eV_per_atom": 0.49, "mean_states_per_eV_per_atom_in_ranges_from_the_fermi_level": {"−1.5 to 0 eV": 1.06, "−0.3 to 0 eV": 0.51, "0 to 0.3 eV": 0.37, "0 to 1.5 eV": 0.37}, "shares_at_the_fermi_level_percent": {"V 3d": 84, "Zn 3d": 2, "the rest": 14}, "states_at_the_fermi_level_per_eV_per_atom_of_its_element": {"V 3d": 0.82, "Zn 3d": 0.016}}, "ground_state": {"method": "r²SCAN", "program": "our DFT code", "energy_above_hull_meV_per_atom": 0, "magnetic_order": "antiferromagnetic"}, "notes_on_the_results": {"notes": ["Within 1.5 eV of the Fermi level the density of states, per eV and atom and averaged over about 0.1 eV, is highest (1.52) at −1.00 eV. It stays above half of that from −1.78 to −0.38 eV, which reaches beyond those 1.5 eV. Within 1.5 eV of the Fermi level it is lowest (0.24) at +1.05 eV."]}, "run_times": {"this_property": ["Our DFT code, r²SCAN single point with density of states (4 atoms, 11×11×11 k-mesh, 20×20×20 k-mesh for the density of states, spin-polarised): 14 s on 16 vCPUs (Intel Xeon)."]}}